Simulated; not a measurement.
{"formula": "VMnAs", "space_group": "P4/nmm", "property": "surface energy and work function", "of": {"face": "(1 1 0)", "termination": "half a plane of V, with MnAs at 1.32 Å beneath it as cut"}, "method": {"name": "r²SCAN on a slab", "program": "dft", "known_error": "In our r²SCAN tests on four faces of Fe and Ni, work functions were 0.25 to 1.0 eV too low, and Fe's mean surface energy matched measurement; other magnets' are untested."}, "notes": ["The slab was started in the crystal's magnetic order, and no other was tried at the face.", "The surface stress is rough: in our test on one face of a metal, it went from 0.8 to 1.9 N/m with the mesh and the thickness.", "The moments are sizes, for each element's outermost atoms, however deep those lie. Each is within a sphere whose radius is about 0.4 of its atom's shortest bond, so a change in that bond at the face changes the value by that alone.", "The cut leaves half of one plane on each side, and a face that ends in a whole plane can have very different values.", "The cut breaks 11.8 Mn–As (2.67 Å), 11.8 V–As (2.55 Å), 11.8 V–Mn (2.88 Å) and 5.9 V–V (2.63 Å) bonds per nm², for the two new faces together.", "The slab is bare and stoichiometric. A learned potential (PET-OMat) chose its cut and starting positions, from which r²SCAN relaxed it. A reconstruction may have been missed, and no other thickness was tried.", "The remaining notes are on the crystal's structure and ground state.", "r²SCAN can give a metal moments that are too large, or that the real one lacks, and can choose the wrong order.", "r²SCAN's large moments on Mn made several metals' volumes over 5% too large in our tests."], "caution": "The crystal's structure or ground state is in some doubt; see the notes after the results.", "values": {"surface_energy_J_per_m2": 1.45, "work_function_eV": 3.97, "tensile_surface_stress_averaged_over_directions_N_per_m": 1.0, "outer_atoms_move_out_from_slab_middle_A": {"V": -0.12}, "moment_within_spheres_of_topmost_atoms_μB": {"Mn": 3.94}, "their_moment_within_spheres_in_the_crystal_μB": {"Mn": 3.77}}, "structure": {"origin_choice": 2, "cell": {"a": 3.723, "c": 6.461}, "sites": [["V", "2a", 0.75, 0.25, 0], ["Mn", "2c", 0.25, 0.25, 0.3411], ["As", "2c", 0.25, 0.25, 0.7308]], "relaxed_in": "r²SCAN", "starting_structure": "a measured one from the Crystallography Open Database", "slab": {"atoms": 60, "thickness_A": 13.2, "surface_cell": {"a": 5.27, "b": 12.92, "gamma": 90.0}}}, "ground_state": {"method": "r²SCAN", "program": "dft", "energy_above_hull_meV_per_atom": 0, "magnetic_order": "antiferromagnetic"}, "notes_on_the_results": {"notes": ["Another cut of this face gives 1.44 J/m², as the mean of its two sides.", "The remaining notes are on the crystal's structure and ground state.", "Learned potentials relaxed some other structures of this formula and put them higher, and DFT didn't calculate them, so one may still be lower."]}, "run_times": {"this_property": ["The learned potential PET-OMat, first guess at the structure, which DFT may not use (6 atoms): 9 s on 4 vCPUs (Intel Xeon).", "The learned potential PET-OMat, screening and relaxations of candidate slabs, 3 runs (at most 96 atoms): from 33 s (1 face) to 3.0 min (12 faces) on 16 vCPUs, summing to 4.7 min.", "r²SCAN relaxation in a fixed cell, 4 runs (spin-polarised, cell with vacuum): from 18 s (12 atoms, 100 k-points, 4 steps) to 7.8 min (60 atoms, 21 k-points, 6 steps) on 16 vCPUs (AMD EPYC), summing to 15 min.", "r²SCAN single point, 8 runs (spin-polarised): from 16 s (6 atoms, 2,475 k-points) to 5.0 min (60 atoms, 55 k-points, cell with vacuum) on 16 vCPUs (AMD EPYC), summing to 11 min.", "Together these used 8.2 vCPU-hours.", "These runs were for 4 cuts of its faces together."]}}